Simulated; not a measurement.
{"formula": "ScRuCuAl", "space_group": "Pmmm", "property": "orbital make-up of the electronic states", "method": {"name": "r²SCAN, with Löwdin's projections of the states", "program": "our DFT code", "known_error": "In our tests on 61 crystals, our DFT code and VASP agreed within 0.05 eV on a centre and 1 point on a share nine times in ten, but another choice of orbitals often changes a share by 10 to 60% of itself, and typically moves a centre by 0.1 eV, or by 0.3 for an early metal's d and 0.7 for a metal's p."}, "notes": ["Our DFT code projects the states on free atoms' orbitals, made orthogonal by Löwdin's method, and our own script averages over energy, so counts and shares are approximate.", "A shell's centre is the mean energy of the middle 80% of its filled states, over all its element's atoms, and its marks are the means around their 10% and 90% points. Its count includes its share of the bonds, so a formally empty shell has one too.", "Energies are from the Fermi level, and states are counted down to −12 eV, or −17 for Sc 3d and Al 3p. A shell may have gaps between its marks, so its centre is a mean and needn't be a level. Weight in a distant band can pull a mark far out, and the centre too.", "Densities of states are of both spins, and are converged to about 5%, except beside narrow peaks and in dips. Those at the Fermi level are averaged over about 0.1 eV, so beside a steep edge they take in its tail.", "The rest of the states lies in shells that aren't named, such as most elements' outer s, or in no orbital, as between the atoms. Most metals' empty p shells aren't projected on, so their neighbours' counts and shares take in part of that weight.", "The d shell of Sc is wide enough to take in part of the neighbours' states, so its weight in the filled states and at the Fermi level can be too high."], "values": {"filled_shells": {"Sc 3d": {"electrons_per_atom": 1.9, "centre_eV": -2.58, "lower_mark_eV": -5.0, "upper_mark_eV": -0.5}, "Ru 4d": {"electrons_per_atom": 7.6, "centre_eV": -2.34, "lower_mark_eV": -4.2, "upper_mark_eV": -1.1}, "Cu 3d": {"electrons_per_atom": 9.7, "centre_eV": -3.7, "lower_mark_eV": -4.4, "upper_mark_eV": -2.6}, "Al 3p": {"electrons_per_atom": 2.4, "centre_eV": -3.32, "lower_mark_eV": -6.2, "upper_mark_eV": -0.7}}, "states_at_the_fermi_level_per_eV_per_atom": 0.48, "mean_states_per_eV_per_atom_in_ranges_from_the_fermi_level": {"−1.5 to 0 eV": 0.52, "−0.3 to 0 eV": 0.53, "0 to 0.3 eV": 0.41, "0 to 1.5 eV": 0.44}, "shares_at_the_fermi_level_percent": {"Ru 4d": 28, "Sc 3d": 25, "Al 3p": 15, "Cu 3d": 6, "the rest": 25}, "states_at_the_fermi_level_per_eV_per_atom_of_its_element": {"Sc 3d": 0.49, "Ru 4d": 0.54, "Cu 3d": 0.12, "Al 3p": 0.29}}, "structure": {"cell": {"a": 3.202, "b": 4.217, "c": 4.361}, "sites": [["Sc", "1a", 0, 0, 0], ["Ru", "1f", 0.5, 0.5, 0], ["Cu", "1d", 0.5, 0, 0.5], ["Al", "1g", 0, 0.5, 0.5]], "relaxed_in": "r²SCAN", "starting_structure": "a calculated one from the Alexandria database"}, "ground_state": {"method": "r²SCAN", "program": "our DFT code", "energy_above_hull_meV_per_atom": 60, "magnetic_order": "none"}, "notes_on_the_results": {"notes": ["Within 1.5 eV of the Fermi level the density of states, per eV and atom and averaged over about 0.1 eV, is highest (0.96) at the lower end of that range. Within 1.5 eV of the Fermi level it is lowest (0.29) at −0.70 eV."]}, "run_times": {"this_property": ["Our DFT code, r²SCAN single point with density of states (4 atoms, 792 k-points, 4,800-point k-mesh for the density of states): 38 s on 4 vCPUs (Intel Xeon)."]}}